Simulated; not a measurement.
{"formula": "Rb2SnBr6", "space_group": "Fm-3m", "property": "relaxed structure and ground state", "method": {"name": "PBE", "program": "VASP 6.6.1", "in_general": "The crystal is relaxed with density functional theory in VASP, a plane-wave PAW code, using PBE, a GGA functional, with spin. DFT starts from a learned potential's guess (PET-MAD or PET-OMat) where that lies near the starting structure, and from the starting structure too where the guess goes far. A few collinear magnetic orders are tried wherever a moment survives, and the relaxation keeps the starting symmetry unless such an order lowers it. All this is at 0 K, for perfectly ordered crystals, without zero-point energy, spin–orbit coupling, a Hubbard U or long-range dispersion forces. VASP gives the energies, forces and stresses, and our own optimiser moves the atoms and the cell, with the stress corrected for the finite cutoff."}, "values": {"volume_Å3_per_atom": 36.99, "density_g_per_cm3": 3.84, "formation_energy_eV_per_atom": -1.216, "band_gap_eV": 1.31, "least_direct_gap_eV": 1.31, "magnetic_order": "none"}, "structure": {"cell": {"a": 11.002}, "sites": [["Rb", "8c", 0.25, 0.25, 0.25], ["Sn", "4a", 0, 0, 0], ["Br", "24e", 0.2409, 0, 0]], "relaxed_in": "PBE", "starting_structure": "a calculated one from the Materials Project", "before_relaxation": {"space_group": "Fm-3m", "cell": {"a": 10.782}, "sites": [["Rb", "8c", 0.25, 0.25, 0.25], ["Sn", "4a", 0, 0, 0], ["Br", "24e", 0.2432, 0, 0]]}}, "notes_on_the_results": {"notes": ["Relaxed Rb₂SnBr₆: space group Fm-3m, 9 atoms in the primitive cell, 36.99 Å³ per atom, 3.84 g/cm³", "Neighbours: Rb has 12 Br at 3.89 Å [RbBr₁₂ cuboctahedron]. Sn has 6 Br at 2.65 Å [SnBr₆ octahedron]. Br has 1 Sn at 2.65 Å and 4 Rb at 3.89 Å.", "Formation energy: −1.216 eV per atom, from bcc Rb (space group Im-3m), grey Sn (space group Fd-3m) and solid Br₂ (space group Cmce).", "Magnetism: no moments survive from a start with parallel spins.", "Band gap (PBE): 1.31 eV, direct, at Γ."]}, "run_times": {"this_calculation": ["VASP, PBE single point (9 atoms, 16 k-points, spin-polarised, light settings): 21 s on 16 vCPUs (Intel Xeon).", "The learned potential PET-OMat, finite-difference Hessian to precondition DFT's relaxation, 3 runs (9 atoms): 7 to 9 s each on 4 vCPUs (AMD EPYC), summing to 24 s.", "VASP, PBE relaxation, 3 runs (9 atoms): from 47 s (16 k-points, 3 steps) to 62 s (4×4×4 k-mesh, 3 steps) on 16 vCPUs, summing to 2.8 min.", "VASP, PBE single point with band energies (9 atoms, 3×3×3 k-mesh, bands at 22 k-points): 31 s on 16 vCPUs (Intel Xeon).", "Together these used 61 vCPU-minutes."]}}